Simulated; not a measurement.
{"formula": "In6IrO12", "space_group": "R-3", "property": "surface energy and band edges", "of": {"face": "(1 0 -1 1)", "termination": "InO2, with In at 0.54 Å beneath it as cut"}, "method": {"name": "r²SCAN on a slab, with HSE06 for the band edges that are marked so", "program": "dft", "known_error": "Magnets with a gap are untested, and on ten faces of other crystals ionisation energies were on average 0.8 eV too low in r²SCAN and 0.4 eV off in HSE06, and up to 1.7 and 1.1 too low."}, "notes": ["The slab was started in the crystal's magnetic order, and no other was tried at the face.", "The band edges are the crystal's own, and leave out the face's states in the gap.", "The moments are sizes, for each element's outermost atoms, however deep those lie. Each is within a sphere whose radius is about 0.4 of its atom's shortest bond, so a change in that bond at the face changes the value by that alone.", "The cut breaks 20.8 In–O (2.23 to 2.26 Å) bonds per nm², for the two new faces together.", "The slab's atoms weren't shaken in DFT, so any distortion that orders the orbitals at the face may have been missed. In our tests with a U on six faces whose ions have a choice of orbitals, shaking lowered two surface energies, by 12 and 23%.", "The slab is bare and stoichiometric. A learned potential (PET-OMat) chose its cut and starting positions, from which r²SCAN relaxed it, with its middle held. A reconstruction may have been missed.", "The remaining notes are on the crystal's structure and ground state.", "With spin–orbit coupling a gap in r²SCAN is usually too narrow, so it needn't be nearer the real one than the gap without.", "The magnetic orders were compared without spin–orbit coupling, which is strong on Ir, and can change which is lowest.", "r²SCAN can choose the wrong magnetic order, or give one to a crystal that really has none."], "caution": "The crystal's structure or ground state is in some doubt; see the notes after the results.", "values": {"surface_energy_J_per_m2": 1.21, "ionisation_energy_eV": 6.42, "electron_affinity_eV": 5.57, "ionisation_energy_hse06_eV": 7.36, "electron_affinity_hse06_eV": 5.48, "gap_at_face_eV": 0.74, "filled_surface_states_above_valence_top_eV": 0.11, "tensile_surface_stress_averaged_over_directions_N_per_m": -0.8, "outer_atoms_move_out_from_slab_middle_A": {"In": -0.2, "O": {"least": -0.06, "greatest": 0.06}}, "moment_within_spheres_of_topmost_atoms_μB": {"Ir": 1.07}, "their_moment_within_spheres_in_the_crystal_μB": {"Ir": 1.14}}, "structure": {"cell": {"a": 9.476, "c": 8.977}, "sites": [["In", "18f", 0.0367, 0.2514, 0.6458], ["Ir", "3a", 0, 0, 0], ["O", "18f", 0.0224, 0.2201, 0.3956], ["O", "18f", 0.0252, 0.1834, 0.8849]], "relaxed_in": "r²SCAN", "starting_structure": "a calculated one from the Alexandria database", "slab": {"atoms": 114, "thickness_A": 18.2, "surface_cell": {"a": 8.11, "b": 9.48, "gamma": 90.0}}}, "ground_state": {"method": "r²SCAN", "program": "dft", "energy_above_hull_meV_per_atom": 22, "magnetic_order": "antiferromagnetic"}, "notes_on_the_results": {"notes": ["The values leave out spin–orbit coupling, which takes the crystal's gap from 0.85 to 0.68 eV, and can move both band edges.", "The remaining notes are on the crystal's structure and ground state.", "The ground state's band edges weren't searched for again with spin–orbit coupling, so its gap with that may be too wide.", "Without a U, the gap in r²SCAN of a compound with moments on an open d shell can be several times too narrow."]}, "run_times": {"this_property": ["The learned potential PET-OMat, first guess at the structure, which DFT may not use (38 atoms): 9 s on 4 vCPUs (AMD EPYC).", "The learned potential PET-OMat, screening and relaxations of candidate slabs, 5 runs: from 7 s (at most 96 atoms) to 16 min (at most 200 atoms, 8 faces) on 16 vCPUs (AMD EPYC), summing to 28 min.", "r²SCAN relaxation in a fixed cell, 8 runs (spin-polarised, cell with vacuum): from 1.8 min (76 atoms, 9 k-points, 6 steps) to 11 min (190 atoms, 8 k-points, 6 steps) on 16 vCPUs (AMD EPYC), summing to 56 min.", "r²SCAN relaxation in a fixed cell (190 atoms, 12 k-points, spin-polarised, cell with vacuum, 7 steps): 14 min on 32 vCPUs (AMD EPYC).", "r²SCAN single point, 12 runs (spin-polarised): from 33 s (76 atoms, 4 k-points, cell with vacuum) to 13 min (114 atoms, 27 k-points, cell with vacuum) on 16 vCPUs, summing to 46 min.", "r²SCAN single point (190 atoms, 27 k-points, spin-polarised, cell with vacuum): 21 min on 32 vCPUs (Intel Xeon).", "r²SCAN single point, 2 runs (38 atoms, 72 k-points, spin-polarised): 4 s each on one H100 GPU.", "r²SCAN single point with band energies, 5 runs (spin-polarised): from 12 s (38 atoms, 18 k-points, bands at 1 k-point) to 15 min (190 atoms, 10 k-points, bands at 11 k-points, cell with vacuum) on 16 vCPUs (AMD EPYC), summing to 32 min.", "r²SCAN single point with band energies (190 atoms, 27 k-points, bands at 11 k-points, spin-polarised, cell with vacuum): 22 min on 32 vCPUs (Intel Xeon).", "HSE06 single point with band energies (38 atoms, 18 k-points, bands at 4 k-points, spin-polarised): 72 s on 32 vCPUs (AMD EPYC).", "HSE06 single point, 3 runs (spin-polarised, cell with vacuum): from 4.4 min (76 atoms, 4 k-points) to 24 min (114 atoms, 4 k-points) on 16 vCPUs (AMD EPYC), summing to 39 min.", "Together these used 85 vCPU-hours and 8 s of an H100.", "These runs were for 4 cuts of its faces together."]}}